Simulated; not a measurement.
{"formula": "Fe4Al3Ge", "space_group": "P4/mmm", "property": "magnetic ground state among collinear orders", "method": {"name": "r²SCAN", "program": "dft", "known_error": "On metals of V to Ni other than oxides and halides in our tests, it told rightly whether a magnet has a net moment or is an antiferromagnet in 82 of 96, made strong magnets' net moments 14% too large on average, and gave moments to 13 of 22 that have no magnetic order. Its competing phases and elements may have used one too. Put on one zero, their energies agreed within 0.13 meV per atom in nine of ten, but about one magnetic run in fifty ended in another state."}, "notes": ["The moments are spins alone, and a site's is that within a sphere whose radius is about 0.4 of its atom's shortest bond.", "A label such as Fe1 counts that element's sites, in the structure's order.", "r²SCAN puts the magnetic metals Cr, Fe and Co too low in energy beside many of their compounds, so one that has been made can seem unstable, most of all where that element is among its competing phases.", "r²SCAN can give a metal moments that are too large, or that the real one lacks, and can choose the wrong order."], "caution": "Some of these results are doubtful; see the notes after them.", "values": {"magnetic_order": "antiferromagnetic", "kind_of_order_is_decided_in_this_method": true, "net_moment_μB_per_formula_unit": 0.0, "site_moments_μB": {"Fe1": [2.17, -2.17], "Fe2": [1.79, -1.79]}, "list_of_orders_from_another_structure_or_filling": [{"order": "the ground state's order (spins opposed in all of the Fe2–Fe2 pairs at 2.74 Å, half of the Fe1–Fe1 pairs at 2.91 Å, all of the Fe1–Fe2 pairs at 2.97 Å and all of the Fe1–Fe1 pairs at 2.97 Å)", "energy_meV_per_magnetic_atom": -155}, {"order": "spins opposed in all of the Fe2–Fe2 pairs at 2.74 Å, half of the Fe1–Fe1 pairs at 2.91 Å, all of the Fe1–Fe2 pairs at 2.97 Å and none of the Fe1–Fe1 pairs at 2.97 Å", "energy_meV_per_magnetic_atom": -120}, {"order": "spins opposed in all of the Fe2–Fe2 pairs at 2.74 Å, all of the Fe1–Fe1 pairs at 2.91 Å, none of the Fe1–Fe2 pairs at 2.97 Å and none of the Fe1–Fe1 pairs at 2.97 Å", "energy_meV_per_magnetic_atom": -86}, {"order": "parallel spins", "energy_meV_per_magnetic_atom": 0}]}, "structure": {"cell": {"a": 2.907, "c": 11.659}, "sites": [["Fe", "2g", 0, 0, 0.1275], ["Fe", "2g", 0, 0, 0.3824], ["Al", "1c", 0.5, 0.5, 0], ["Al", "2h", 0.5, 0.5, 0.2543], ["Ge", "1d", 0.5, 0.5, 0.5]], "relaxed_in": "r²SCAN", "starting_structure": "a calculated one from the Alexandria database"}, "ground_state": {"method": "r²SCAN", "program": "dft", "energy_above_hull_meV_per_atom": 127}, "notes_on_the_results": {"notes": ["By their coarse meshes of k-points, the list's energies can be several meV off.", "The runs in the list of orders had another structure, spin state or filling of the orbitals than the ground state, so their energies don't measure the coupling of its spins.", "Another structure of this formula, one from our own calculations in space group I4/mmm, lies 21 meV per atom below the crystal.", "Spins are opposed in all of the Fe2–Fe2 pairs at 2.74 Å and in half of the Fe1–Fe1 pairs at 2.91 Å.", "This is the lowest state found from 40 collinear starts. The list's distances and energies, per Fe, are from rougher runs with fewer k-points, on one structure close to the final one. With the two compared states relaxed and with the full k-points, this state lies 26 meV per Fe below parallel spins. The list leaves out further states, from −74 up.", "Parallel spins gain 70 meV per Fe when they are relaxed from the opposed order's symmetrised structure and larger moments. That shifts atoms by up to 0.21 Å, and the gain includes any tilts or other moves that come with it. The comparison of the orders is with that state.", "In its magnetic order, a distortion strains the crystal by up to 2.2%, which is averaged out in the structure that is given."]}}